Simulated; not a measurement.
{"formula": "HfNBr", "space_group": "Pmmn", "property": "band gap under pressure", "method": {"name": "r²SCAN+rVV10, from cells of slightly less and more volume with the shape and atoms relaxed, at 0 K", "program": "dft", "known_error": "In our tests of r²SCAN on nine mostly stiff crystals without moments, the gap's dE/d ln V was on average 1.0 eV from the measured one and its dE/dP 7 meV per GPa, though a soft crystal's error per GPa can be many times that."}, "notes": ["Its molecules, chains or layers are only weakly bound to one another, so the modulus, and any slope per GPa, is rough.", "The slopes leave out spin–orbit coupling, which can change them.", "The remaining notes are on the crystal's structure and ground state.", "A real form can lie above another if it is made at high pressure or temperature. DFT can also misrank two forms, as r²SCAN puts rutile above anatase, and hcp Co above bcc.", "The gap in r²SCAN+rVV10 is typically 20 to 30% too narrow, by our tests."], "caution": "Some of these results are doubtful; see the notes after them.", "values": {"gap_slope_with_pressure_meV_per_GPa": -1.6, "gap_slope_with_log_volume_eV": 0.05, "least_direct_gap_slope_with_log_volume_eV": 0.05, "hydrostatic_bulk_modulus_GPa": 29.5}, "structure": {"origin_choice": 2, "cell": {"a": 3.558, "b": 4.099, "c": 8.638}, "sites": [["Hf", "2a", 0.25, 0.25, 0.0998], ["N", "2b", 0.25, 0.75, 0.0354], ["Br", "2b", 0.25, 0.75, 0.6605]], "relaxed_in": "r²SCAN+rVV10", "starting_structure": "a measured one from the Crystallography Open Database"}, "ground_state": {"method": "r²SCAN+rVV10", "program": "dft", "energy_above_hull_meV_per_atom": 22, "band_gap_eV": 2.51, "band_gap_with_spin_orbit_eV": 2.53, "magnetic_order": "none"}, "notes_on_the_results": {"notes": ["With 2% less and more volume (steps of 0.02 in ln V), and the shape and atoms relaxed, the pressure changes by +0.69 and −0.49 GPa, which is a bulk modulus of 29.5 GPa. Each 1% of volume changes a by 0.08%, b by 0.06% and c by 0.86%.", "The r²SCAN+rVV10 gap changes by −3 meV when squeezed and by −1 meV when stretched, so dE/d ln V is 0.05 eV and dE/dP is −1.6 meV per GPa. The two sides differ, so that slope is rough.", "The gap stays direct, so the least direct gap has nearly the same slope.", "A slope of under 1 eV in the volume is within the method's error, so even its sign is unsure.", "The remaining notes are on the crystal's structure and ground state.", "The crystal lies 22 meV per atom above another structure of this formula, one from the Materials Project in space group R-3m."]}, "run_times": {"this_property": ["r²SCAN+rVV10 relaxation in a fixed cell, 6 runs (6 atoms, 336 k-points): from 6 s (1 step) to 19 s (5 steps) on 16 vCPUs (AMD EPYC), summing to 69 s.", "r²SCAN+rVV10 single point with band energies, 3 runs (6 atoms, 80 k-points, bands at 56 k-points): 9 to 12 s each on 4 vCPUs (AMD EPYC), summing to 33 s.", "Together these used 21 vCPU-minutes."]}}